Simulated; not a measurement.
{"formula": "PaSbH2", "space_group": "R-3m", "property": "relaxed structure and formation energy", "method": {"name": "r²SCAN", "program": "dft", "known_error": "On compounds of Pa to Cm in our tests, with or without rVV10, it missed over 50 measured formation enthalpies by 0.07 to 0.08 eV per atom and 147 volumes by 2.2% on average. Its competing phases and elements may have used any of our builds. Put on one zero, their energies agreed within 0.13 meV per atom in nine of ten, but about one magnetic run in fifty ended in another state."}, "notes": ["A learned potential took the relaxation's first steps, and DFT finished it. No distortion of lower symmetry was looked for, except any that an order of spins or orbitals brings, so the crystal may be unstable against one.", "The values with spin–orbit coupling rest on a further run, with no atom moved. All the others leave it out. With Pa to Cm we haven't tested the coupling's effect on the formation energy against measurement, and it can differ much between functionals and between programs.", "The hull is built from a list of measured and predicted phases of these elements, in the same method. Most of those were relaxed by a learned potential and then loosely by DFT, which in a few left the potential's cell as it was.", "In our tests the cohesive energies of Th to Cm missed by up to 1 eV per atom.", "The formation energy leaves out zero-point energy, which matters with so much hydrogen.", "Our list of phases has no other structure of this formula, so none was compared.", "Few compounds of Pa have been made, so a missing competing phase is likelier than usual.", "Protactinium has no stable isotope, so this crystal is radioactive."], "caution": "Some of these results are doubtful; see the notes after them.", "values": {"formation_energy_eV_per_atom": -0.513, "energy_above_hull_meV_per_atom": 0, "cohesive_energy_eV_per_atom": 3.91, "band_gap_eV": 0.38, "gap_is_direct": false, "least_direct_gap_eV": 0.7, "density_g_per_cm3": 9.98, "volume_Å3_per_atom": 14.76, "magnetic_order": "none", "formation_energy_with_spin_orbit_eV_per_atom": -0.532, "band_gap_with_spin_orbit_eV": 0.34, "least_direct_gap_with_spin_orbit_eV": 0.43, "dimensions_of_bonding": 3, "is_polar": false, "nearest_neighbours_Å": {"Pa–H": 2.25, "Sb–H": 2.76}, "neighbours": {"Pa": "6 H at 2.25 Å, 6 Sb at 3.21 Å and 6 Pa at 3.83 Å", "Sb": "8 H (2 at 2.76 and 6 at 2.91 Å) and 6 Pa at 3.21 Å", "H": "3 Pa at 2.25 Å and 4 Sb (1 at 2.76 and 3 at 2.91 Å)"}, "shortest_distances_of_other_pairs_Å": {"Sb–Sb": 3.83}, "lowest_mixture_of_other_formulas": [{"formula": "PaSbH", "space_group": "P-6m2", "share_of_atoms": 0.75, "formation_energy_eV_per_atom": -0.664, "structure_is_from": "OQMD"}, {"formula": "H2", "share_of_atoms": 0.25}], "energy_above_that_mixture_meV_per_atom": -14}, "structure": {"cell": {"a": 3.828, "c": 13.959}, "sites": [["Pa", "3a", 0, 0, 0], ["Sb", "3b", 0, 0, 0.5], ["H", "6c", 0, 0, 0.3025]], "relaxed_in": "r²SCAN", "before_relaxation": {"source": "a calculated one from the Alexandria database", "space_group": "R-3m", "cell": {"a": 3.821, "c": 13.931}, "sites": [["Pa", "3a", 0, 0, 0], ["Sb", "3b", 0, 0, 0.5], ["H", "6c", 0, 0, 0.3004]]}}, "notes_on_the_results": {"notes": ["With a gap as narrow as this crystal's, r²SCAN can put the wrong valley lowest, as it does in Ge.", "Through its 6 H, Pa shares faces with 6 Sb, edges with 6 Pa, and corners with 6 Sb. Through its 8 H, Sb shares faces with 6 Pa, edges with 12 Sb, and corners with 6 Pa.", "The formation energy is relative to tetragonal Pa, rhombohedral Sb and H₂ molecules.", "The relaxed crystal is itself among the listed phases, one from Alexandria.", "No moments survive from a start with parallel spins.", "The band gap is indirect, from Γ to a point near k = (0.32, 0.32, 0). The least direct gap lies at Γ. Here k is in the reciprocal axes of the conventional cell.", "Spin–orbit coupling changes the gap by at most a third, and on average narrows the direct gaps by under a third of the least one, so the bands are taken not to be inverted by it.", "In r²SCAN, a gap as narrow as this crystal's is often half the real one, or less."]}, "run_times": {"relaxation_and_ground_state": ["The learned potential PET-MAD, first guess at the structure, which DFT may not use (4 atoms): 14 s on 4 vCPUs (AMD EPYC).", "r²SCAN single point, 4 runs (4 atoms): from 6 s (196 k-points) to 9 s (700 k-points) on 4 vCPUs (Intel Xeon), summing to 31 s.", "r²SCAN relaxation (4 atoms, 320 k-points, 6 steps): 11 s on 4 vCPUs (Intel Xeon).", "r²SCAN single point with band energies, 2 runs (4 atoms, 448 k-points): 7 s (bands at 21 k-points) and 16 s (bands at 197 k-points) on 4 vCPUs (Intel Xeon).", "r²SCAN+SOC single point with band energies, 2 runs (4 atoms, 196 k-points): 13 s (bands at 11 k-points) and 14 s (with a search for the band edges over many further k-points) on 4 vCPUs (Intel Xeon).", "Together these used 7.1 vCPU-minutes."]}}